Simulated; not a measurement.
{"formula": "PdAl", "space_group": "Pm-3m", "property": "an error bar on a formation energy", "method": {"name": "BEEF-vdW's ensemble, starting from the crystal as relaxed in r²SCAN", "program": "VASP 6.6.1", "settings": {"compare": "elements"}, "run_in": "BEEF-vdW", "as_run": ["Energies in BEEF-vdW, by VASP. Each spread is one standard deviation over its ensemble of functionals, with the structures and densities held.", "The crystal was relaxed again in BEEF-vdW, without spin, as its ground state had no moments, and its volume grew by 3.7%."], "by_quantity": ["formation energy: BEEF-vdW, with its ensemble's spread"], "in_general": "The crystal, its elements and competing phases are relaxed in BEEF-vdW, which has an ensemble of variants (Wellendorff et al., 2012). All variants are GGAs with the same dispersion, so their spread misses shared errors. Of our 124 nonmagnetic compounds, 65% had a measured enthalpy within one spread. BEEF-vdW's formation enthalpies averaged 0.18 eV per atom too shallow for insulators, 0.12 for carbides, nitrides and borides, and about right for intermetallics. VASP gives the energies, their parts, forces and stresses, and ASE makes the ensemble's members from the parts. Our own scripts step the structures to their minima, take differences between phases, and work out the members' spread and shares."}, "notes": ["Energies in BEEF-vdW, by VASP. Each spread is one standard deviation over its ensemble of functionals, with the structures and densities held.", "It wasn't set against any competing phase."], "values": {"formation_energy_in_BEEF-vdW_in_eV_per_atom": -0.831, "spread_of_the_formation_energy_over_BEEF-vdW's_ensemble_in_eV_per_atom": 0.089}, "structure": {"cell": {"a": 3.052}, "sites": [["Pd", "1a", 0, 0, 0], ["Al", "1b", 0.5, 0.5, 0.5]], "relaxed_in": "r²SCAN", "starting_structure": "a calculated one from the Materials Project"}, "notes_on_the_results": {"notes": ["The crystal was relaxed again in BEEF-vdW, without spin, as its ground state had no moments, and its volume grew by 3.7%.", "Formation energy: −0.831 eV per atom, with a spread of 0.089, from fcc Pd (space group Fm-3m, ferromagnetic in BEEF-vdW, unlike the real metal) and fcc Al (space group Fm-3m)."], "on_the_method": {"uncertainty_of_the_calculation": {"formation energy": "0.09 eV per atom"}}}, "run_times": {"this_calculation": ["VASP, BEEF-vdW single point (2 atoms, 256 k-points, light settings): 10 s on 16 vCPUs (Intel Xeon).", "The learned potential PET-OMat, finite-difference Hessian to precondition DFT's relaxation, 2 runs (2 atoms): 8 to 12 s each on 4 vCPUs (AMD EPYC).", "VASP, BEEF-vdW relaxation, 2 runs (2 atoms, 3 steps): 37 s (13×13×13 k-mesh) and 57 s (3,456 k-points) on 16 vCPUs (Intel Xeon).", "VASP, BEEF-vdW single point with its error ensemble, 3 runs: from 16 s (1 atom, 19×19×19 k-mesh) to 48 s (1 atom, 19×19×19 k-mesh, spin-polarised) on 16 vCPUs, summing to 89 s.", "Together these used 53 vCPU-minutes."]}}